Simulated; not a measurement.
{"formula": "Ta2C", "space_group": "P-31m", "property": "Bader charges", "method": {"name": "r²SCAN, with Bader's analysis of the density", "program": "our DFT code", "known_error": "In our tests on over 100 crystals, our DFT code's and VASP's mean charges of an element differed by 0.01 e in the median, and by about 0.3 e at most, in perchlorates, where our DFT code's match a calculation with all the electrons."}, "notes": ["A Bader charge is not an oxidation state: in a salt it's usually smaller, and in an alloy it also counts how the atoms share the space.", "Our own script averages the atoms' charges, and gives any maximum of the density on a bond between two like atoms of a non-metal or metalloid to those atoms.", "Electrons between the atoms, as in an electride, count as an atom's unless the density has a maximum there.", "The values leave out spin–orbit coupling."], "structure": {"cell": {"a": 5.405, "c": 4.906}, "sites": [["Ta", "6k", 0.338, 0, 0.2472], ["C", "1a", 0, 0, 0], ["C", "2d", "1/3", "2/3", 0.5]], "relaxed_in": "r²SCAN", "starting_structure": "a calculated one from the Alexandria database"}, "values": {"mean_charges_e": {"Ta": 1.05, "C": -2.11}, "mean_basin_volumes_Å3": {"Ta": 15.0, "C": 11.3}}, "ground_state": {"method": "r²SCAN", "program": "our DFT code", "energy_above_hull_meV_per_atom": 61, "magnetic_order": "none"}, "notes_on_the_results": {"notes": ["The remaining notes are on the crystal's structure and ground state.", "The crystal lies 61 meV per atom above another structure of this formula, a measured one (COD 8101059) in space group P-3m1."]}, "run_times": {"this_property": ["Our DFT code, r²SCAN single point with Bader charges (9 atoms, 810 k-points): 38 s on 4 vCPUs (AMD EPYC)."]}}